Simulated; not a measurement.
{"formula": "Sr4HfO6", "space_group": "R-3c", "property": "surface energy and band edges", "of": {"face": "(1 1 -2 0)", "termination": "2 Sr, with 2 O at 0.08 Å beneath it as cut"}, "method": {"name": "r²SCAN on a slab, with HSE06 for the band edges that are marked so", "program": "dft", "known_error": "In our tests on ten faces, ionisation energies were on average 0.4 eV off in HSE06 and 0.8 in r²SCAN, and up to 1.1 and 1.7 too low (MgO), and seven faces' affinities 0.3 and 0.4 eV off on average, and up to 0.9 and 1.2; the surface energy is untested."}, "notes": ["The band edges are the crystal's own, and leave out the face's states in the gap.", "The cut breaks 23.0 Sr–O (2.60 to 2.90 Å) bonds per nm², for the two new faces together.", "The slab is bare and stoichiometric. A learned potential (PET-OMat) chose its cut and starting positions, from which r²SCAN relaxed it, with its middle held. A reconstruction may have been missed.", "The values leave out spin–orbit coupling.", "The remaining notes are on the crystal's structure and ground state.", "The gap in r²SCAN is typically 20 to 30% too narrow, by our tests."], "caution": "Some of these results are doubtful; see the notes after them.", "values": {"surface_energy_J_per_m2": 0.86, "ionisation_energy_eV": 4.11, "electron_affinity_eV": -0.22, "ionisation_energy_hse06_eV": 4.8, "electron_affinity_hse06_eV": -0.57, "gap_at_face_eV": 3.37, "empty_surface_states_below_conduction_bottom_eV": 0.96, "tensile_surface_stress_averaged_over_directions_N_per_m": 0.2, "outer_atoms_move_out_from_slab_middle_A": {"Sr": -0.24}}, "structure": {"cell": {"a": 9.924, "c": 12.12}, "sites": [["Sr", "6a", 0, 0, 0.25], ["Sr", "18e", 0.3572, 0, 0.25], ["Hf", "6b", 0, 0, 0], ["O", "36f", 0.0271, 0.1838, 0.3984]], "relaxed_in": "r²SCAN", "starting_structure": "a calculated one from the Alexandria database", "slab": {"atoms": 110, "thickness_A": 24.8, "surface_cell": {"a": 7.01, "b": 9.91, "gamma": 90.2}}}, "ground_state": {"method": "r²SCAN", "program": "dft", "energy_above_hull_meV_per_atom": 66, "magnetic_order": "none"}, "notes_on_the_results": {"notes": ["The lowest of the face's empty states lies only 0.74 eV under the vacuum level, and so may reach well outside the face."]}, "run_times": {"this_property": ["The learned potential PET-OMat, first guess at the structure, which DFT may not use (22 atoms): 11 s on 4 vCPUs (AMD EPYC).", "The learned potential PET-OMat, screening and relaxations of candidate slabs, 3 runs (at most 128 atoms): from 67 s (1 face) to 4.1 min (12 faces) on 16 vCPUs, summing to 8.2 min.", "r²SCAN relaxation in a fixed cell (66 atoms, 6 k-points, cell with vacuum, 6 steps): 2.4 min on 4 vCPUs (AMD EPYC).", "r²SCAN single point (66 atoms, 9 k-points, cell with vacuum): 24 s on 16 vCPUs (AMD EPYC).", "r²SCAN single point, 2 runs (22 atoms): 10 s (36 k-points) and 40 s (45 k-points) on 4 vCPUs (Intel Xeon).", "r²SCAN relaxation in a fixed cell, 5 runs (cell with vacuum): from 36 s (44 atoms, 9 k-points, 5 steps) to 1.8 min (110 atoms, 4 k-points, 9 steps) on 16 vCPUs (Intel Xeon), summing to 6.6 min.", "r²SCAN single point, 10 runs (cell with vacuum): from 21 s (66 atoms, 4 k-points) to 2.6 min (110 atoms, 9 k-points) on 16 vCPUs, summing to 12 min.", "r²SCAN single point, 2 runs: 18 s (22 atoms, 54 k-points) and 49 s (44 atoms, 4 k-points, cell with vacuum) on 4 vCPUs (Intel Xeon).", "r²SCAN single point with band energies, 3 runs (9 k-points, cell with vacuum): from 94 s (66 atoms, bands at 20 k-points) to 4.2 min (110 atoms, bands at 14 k-points) on 16 vCPUs (Intel Xeon), summing to 8.3 min.", "r²SCAN single point with band energies (22 atoms, 3×3×3 k-mesh, bands at 1 k-point): 11 s on 4 vCPUs (Intel Xeon).", "HSE06 single point with band energies (22 atoms, 3×3×3 k-mesh, bands at 6 k-points): 47 s on 16 vCPUs (Intel Xeon).", "HSE06 single point, 3 runs (4 k-points, cell with vacuum): from 62 s (44 atoms) to 3.3 min (66 atoms) on 16 vCPUs (Intel Xeon), summing to 6.6 min.", "Together these used 12 vCPU-hours.", "These runs were for 4 cuts of its faces together."]}}